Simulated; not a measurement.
{"material": "amorphous Ga₁₄Sb₆Te₄₆.₄Se₃₃.₆", "family": "chalcogenide glasses", "design": {"Ge": 0, "As": 0, "Sb": 6, "Si": 0, "Ga": 14, "chalcogens": {"Te": 58, "Se": 42}}, "nominal_atomic_percent": {"Ga": 14, "Sb": 6, "Te": 46.4, "Se": 33.6}, "method": "A learned potential (a NEP fitted to r²SCAN-D3) cooled 16 melts of about 400 atoms from 1400 K at 0.5 K/ps in LAMMPS. The melts were cooled under 0.1 GPa, which was then released. The densities and neighbours are the potential's, at 300 K, over the 16 that stayed amorphous. The mean coordination counts an atom's neighbours, which lie within 1.18 times the sum of the covalent radii. The neighbours are counted in the same way. The rest are means over small cells, which the potential quenched faster. r²SCAN-D3 in the DFT code relaxed the atoms without spin, in a cell whose volume the potential had set, and HSE06 was run on the result. A gap lies between a cell's highest filled and lowest empty levels at Γ. The gap without tail states leaves about four orbitals per hundred atoms out of each band. The formation energy is from the elements' crystals, with no correction. The quench is many orders of magnitude faster than any real melt's, and the glass has no hydrogen or pores, so a deposited film may be denser or lighter. This composition may crystallise or unmix when it is really melted. In tests r²SCAN-D3 lowered the potential's resting cells by 20 to 75 meV/atom, so the potential's structures are approximate. No glass with Sb and without Ge was compared with measurements. In such selenides this potential has given Sb four Se at 2.72 Å, where measured Ge–Ga–Sb–Se glasses have three at 2.58 Å, so this network may be its artefact.", "check_against_measurements": {"summary": "This method's density was compared with 44 bulk chalcogenide glasses. It was 5% low on average and 12% low at worst, and a change between any two was off by 4.4% (root mean square). Between like glasses of one series it did no better than keeping the volume of an atom constant. The error follows the composition, for a reason that is unchecked. Ge–As–Se glasses with at most 25% Ge and at least 60% Se were 6 to 10% too light and GeS₂ 12%, while selenides with 33 to 40% Ge were within 2%, glasses with Ga within about 3%, and tellurides 0 to 5% too light. The number density is the same quantity over the known mean mass, so it has the same errors. No deposited film was compared, and nor was any gap, formation energy or coordination number.", "properties": {"density": {"bar": "met", "least_change_taken_as_resolved": "13%"}, "number density": {"bar": "met", "least_change_taken_as_resolved": "13%"}}}, "density_g_per_cm3": {"mean": 5.279, "standard_error": 0.006}, "atoms_per_nm3": {"mean": 30.922, "standard_error": 0.038}, "mean_coordination": {"mean": 2.61, "standard_error": 0.011}, "formation_energy_ev_per_atom": {"mean": -0.149, "standard_error": 0.004}, "r2scan_gap_ev": {"mean": 0.332, "standard_error": 0.052}, "r2scan_gap_without_tail_states_ev": {"mean": 0.978, "standard_error": 0.032}, "hse06_gap_ev": {"mean": 0.53, "standard_error": 0.073}, "hse06_gap_without_tail_states_ev": {"mean": 1.309, "standard_error": 0.037}, "each_glass_density_g_per_cm3": [5.296, 5.238, 5.273, 5.251, 5.273, 5.308, 5.324, 5.306, 5.277, 5.258, 5.301, 5.248, 5.247, 5.293, 5.298, 5.271], "neighbours": {"Ga": {"Ga": {"number": 0.002, "distance_angstrom": 2.805}, "Se": {"number": 3.497, "distance_angstrom": 2.43}, "Te": {"number": 0.502, "distance_angstrom": 2.652}}, "Sb": {"Se": {"number": 2.385, "distance_angstrom": 2.698}, "Te": {"number": 1.247, "distance_angstrom": 2.985}}, "Se": {"Ga": {"number": 1.457, "distance_angstrom": 2.43}, "Sb": {"number": 0.426, "distance_angstrom": 2.698}, "Se": {"number": 0.008, "distance_angstrom": 2.393}, "Te": {"number": 0.379, "distance_angstrom": 2.618}}, "Te": {"Ga": {"number": 0.152, "distance_angstrom": 2.652}, "Sb": {"number": 0.161, "distance_angstrom": 2.985}, "Se": {"number": 0.275, "distance_angstrom": 2.618}, "Te": {"number": 1.716, "distance_angstrom": 2.871}}}, "small_cells": {"asked": 6, "relaxed": 6, "with_hse06": 6, "whose_relaxation_ended_early": 0, "with_crystalline_order": 0}, "run_times": ["a learned potential's quench at 0.5 K/ps in LAMMPS, 4 melts to a run, 4 runs (399 to 401 atoms): 6,125 to 7,529 s each on 4 vCPUs (AMD EPYC).", "a learned potential's quench of 6 small cells in LAMMPS (80 atoms): 233 s on 4 vCPUs (Intel Xeon).", "r²SCAN-D3 relaxation, 6 runs (80 to 81 atoms): 225 to 657 s each on 16 vCPUs (AMD EPYC, Intel Xeon).", "r²SCAN-D3 single point, 6 runs (80 to 81 atoms): 9 to 50 s each on 16 vCPUs (AMD EPYC, Intel Xeon).", "HSE06 single point, 6 runs (80 to 81 atoms): 36 to 103 s each on 16 vCPUs (AMD EPYC, Intel Xeon)."]}